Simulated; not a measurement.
{"formula": "Sc3PtGa2Al3", "space_group": "P-62m", "property": "relaxed structure and formation energy", "method": {"name": "r²SCAN", "program": "dft", "known_error": "On alloys and other crystals with few anions or none in our tests, it missed measured formation enthalpies by 0.05 eV per atom and volumes by 1.5% on average. Its competing phases and elements may have used any of our builds. Put on one zero, their energies agreed within 0.13 meV per atom in nine of ten, but about one magnetic run in fifty ended in another state."}, "notes": ["A learned potential took the relaxation's first steps, and DFT finished it. No distortion of lower symmetry was looked for, except any that an order of spins or orbitals brings, so the crystal may be unstable against one.", "The values with spin–orbit coupling rest on a further run, with no atom moved. All the others leave it out.", "The hull is built from a list of measured and predicted phases of these elements, in the same method. Most of those were relaxed by a learned potential and then loosely by DFT, which in a few left the potential's cell as it was.", "In our tests the cohesive energies of 22 transition metals missed by 0.4 eV per atom on average, and a compound carries its elements' errors in proportion.", "The states at the Fermi level are averaged over about 0.1 eV.", "The formation energy is relative to hcp Sc (ferromagnetic in r²SCAN, unlike the real metal; the moments lower that metal by about 40 meV per Sc atom), fcc Pt, α-Ga and fcc Al.", "Our list of phases has no other structure of this formula, so none was compared."], "structure": {"cell": {"a": 6.674, "c": 4.113}, "sites": [["Sc", "3f", 0.4218, 0, 0], ["Pt", "1a", 0, 0, 0], ["Ga", "2d", "1/3", "2/3", 0.5], ["Al", "3g", 0.7599, 0, 0.5]], "relaxed_in": "r²SCAN", "before_relaxation": {"source": "a guess, made by putting other elements into another crystal's structure, and relaxing or resizing it with learned potentials", "space_group": "P-62m", "cell": {"a": 6.654, "c": 4.118}, "sites": [["Sc", "3f", 0.42, 0, 0], ["Pt", "1a", 0, 0, 0], ["Ga", "2d", "1/3", "2/3", 0.5], ["Al", "3g", 0.7603, 0, 0.5]]}}, "values": {"formation_energy_eV_per_atom": -0.925, "energy_above_hull_meV_per_atom": 0, "cohesive_energy_eV_per_atom": 4.73, "band_gap_eV": 0.0, "states_at_fermi_level_per_eV_per_atom": 0.24, "unenhanced_sommerfeld_coefficient_mJ_per_K2_per_mol_of_atoms": 0.58, "density_g_per_cm3": 5.76, "volume_Å3_per_atom": 17.63, "magnetic_order": "none", "formation_energy_with_spin_orbit_eV_per_atom": -0.924, "band_gap_with_spin_orbit_eV": 0.0, "states_at_fermi_level_with_spin_orbit_per_eV_per_atom": 0.24, "dimensions_of_bonding": 3, "is_polar": false, "nearest_neighbours_Å": {"Ga–Al": 2.59, "Pt–Al": 2.61, "Sc–Pt": 2.82}, "neighbours": {"Sc": "1 Pt at 2.82 Å, 4 Ga at 2.87 Å, 6 Al (2 at 3.05 and 4 at 3.20 Å) and 4 Sc at 3.46 Å", "Pt": "6 Al at 2.61 Å and 3 Sc at 2.82 Å", "Ga": "3 Al at 2.59 Å and 6 Sc at 2.87 Å", "Al": "2 Ga at 2.59 Å, 2 Pt at 2.61 Å, 2 Al at 2.78 Å and 6 Sc (2 at 3.05 and 4 at 3.20 Å)"}, "shortest_distances_of_other_pairs_Å": {"Ga–Ga": 3.85}, "lowest_mixture_of_other_formulas": [{"formula": "Sc2Ga2Al", "space_group": "P4/mbm", "share_of_atoms": 0.556, "formation_energy_eV_per_atom": -0.663, "structure_is_from": "Alexandria"}, {"formula": "ScPtAl2", "space_group": "Cmcm", "share_of_atoms": 0.444, "formation_energy_eV_per_atom": -1.048, "structure_is_by_analogy": true}], "energy_above_that_mixture_meV_per_atom": -91}, "notes_on_the_results": {"notes": ["The relaxed crystal is itself among the listed phases, one built by analogy with a form of Sc₃PtAl₃Si₂.", "No lower state came from starting with parallel spins.", "It has no gap, as the valence and conduction bands overlap, by at least 0.68 eV.", "With spin–orbit coupling it has no gap, as the valence and conduction bands overlap by at least 0.71 eV. Without it there is none, as they overlap by at least 0.68 eV. The two overlaps come from different k-points, so a change in them needn't all be the coupling's."]}, "run_times": {"relaxation_and_ground_state": ["The learned potential PET-MAD, first guess at the structure, which DFT may not use (9 atoms): 14 s on 4 vCPUs (AMD EPYC).", "r²SCAN single point, 5 runs (9 atoms): from 9 s (243 k-points, light settings) to 22 s (768 k-points) on 4 vCPUs (AMD EPYC), summing to 81 s.", "r²SCAN relaxation (9 atoms, 324 k-points, 5 steps): 18 s on 4 vCPUs (AMD EPYC).", "r²SCAN single point with band energies, 2 runs (9 atoms, 360 k-points): 10 s (bands at 134 k-points) and 14 s (bands at 372 k-points) on 16 vCPUs (AMD EPYC).", "r²SCAN single point with band energies (9 atoms, 360 k-points, bands at 11 k-points): 14 s on 4 vCPUs (AMD EPYC).", "r²SCAN single point with density of states (9 atoms, 175 k-points, 1,400-point k-mesh for the density of states): 16 s on 4 vCPUs (AMD EPYC).", "r²SCAN+SOC single point with density of states (9 atoms, 175 k-points, 1,400-point k-mesh for the density of states): 18 s on 16 vCPUs (AMD EPYC).", "r²SCAN+SOC single point with band energies (9 atoms, 175 k-points, bands at 11 k-points): 9 s on 16 vCPUs (AMD EPYC).", "Together these used 23 vCPU-minutes."]}}